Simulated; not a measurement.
{"formula": "Ba2NiRuO6", "space_group": "R-3m", "property": "Raman spectrum", "method": {"name": "harmonic modes at Γ, from force constants by displacements in r²SCAN+U", "program": "The DFT code, with our own scripts for the modes and their symmetries", "known_error": "In our tests on 8 metals, half of 23 measured Raman lines were met within 2.1%, but three were 13 to 15% off."}, "notes": ["Only a few kinds of bond are examined in naming a mode's motion, so it may also stretch others.", "The lines' areas aren't calculated.", "Scattering by magnons is left out.", "The k-points can move a metal's low modes far: in our tests a denser mesh raised one by half in one metal, and made a large imaginary one real in another.", "The remaining notes are on the crystal's structure and ground state.", "r²SCAN+U can choose the wrong magnetic order, or give one to a crystal that really has none."], "caution": "Some of these results are doubtful; see the notes after them.", "structure": {"cell": {"a": 5.735, "c": 28.278}, "sites": [["Ba", "6c", 0, 0, 0.1266], ["Ba", "6c", 0, 0, 0.2871], ["Ni", "6c", 0, 0, 0.4083], ["Ru", "3a", 0, 0, 0], ["Ru", "3b", 0, 0, 0.5], ["O", "18h", 0.1542, 0.8458, 0.4588], ["O", "18h", 0.1589, 0.8411, 0.0389]], "relaxed_in": "r²SCAN+U (U = 2.4 eV on Ni)", "starting_structure": "a calculated one from the Alexandria database"}, "values": {"lines_allowed_by_symmetry": 16, "strongest_line_cm-1": null, "strongest_line_percent_of_area": null, "strongest_line_efficiency_1e-9_per_cm_per_sr": null, "total_efficiency_1e-9_per_cm_per_sr": null, "lines": [{"frequency_cm-1": 67, "symmetry": "Eg", "kinetic_energy_and_motion": "Ba 47%, O 44%"}, {"frequency_cm-1": 86, "symmetry": "A1g", "kinetic_energy_and_motion": "Ba 99%"}, {"frequency_cm-1": 96, "symmetry": "A1g", "kinetic_energy_and_motion": "Ba 100%"}, {"frequency_cm-1": 108, "symmetry": "Eg", "kinetic_energy_and_motion": "Ba 69%, O 31%"}, {"frequency_cm-1": 116, "symmetry": "Eg", "kinetic_energy_and_motion": "Ba 80%, O 19%"}, {"frequency_cm-1": 181, "symmetry": "Eg", "kinetic_energy_and_motion": "O 52%, Ni 45%"}, {"frequency_cm-1": 244, "symmetry": "A1g", "kinetic_energy_and_motion": "Ni 97%"}, {"frequency_cm-1": 248, "symmetry": "Eg", "kinetic_energy_and_motion": "O 58%, Ni 42%; stretches Ni–O"}, {"frequency_cm-1": 351, "symmetry": "Eg", "kinetic_energy_and_motion": "O 100%"}, {"frequency_cm-1": 357, "symmetry": "A1g", "kinetic_energy_and_motion": "O 99%"}, {"frequency_cm-1": 378, "symmetry": "Eg", "kinetic_energy_and_motion": "O 99%"}, {"frequency_cm-1": 412, "symmetry": "A1g", "kinetic_energy_and_motion": "O 98%; stretches Ni–O"}, {"frequency_cm-1": 485, "symmetry": "Eg", "kinetic_energy_and_motion": "O 97%; stretches Ni–O and Ru–O"}, {"frequency_cm-1": 531, "symmetry": "Eg", "kinetic_energy_and_motion": "O 99%; stretches Ru–O"}, {"frequency_cm-1": 601, "symmetry": "A1g", "kinetic_energy_and_motion": "O 100%; stretches Ru–O and Ni–O"}, {"frequency_cm-1": 690, "symmetry": "A1g", "kinetic_energy_and_motion": "O 100%; stretches Ru–O"}], "optical_modes_by_where_symmetry_allows_them": {"Raman": "7A1g + 9Eg", "infrared": "8A2u + 10Eu", "neither Raman nor infrared": "2A1u + 2A2g"}}, "ground_state": {"method": "r²SCAN+U", "program": "dft", "energy_above_hull_meV_per_atom": 31, "magnetic_order": "ferromagnetic"}, "notes_on_the_results": {"notes": ["In frozen waves, with the same functional and other k-points, the mode nearest to the one at 485 cm⁻¹ lies at 509, so that frequency is doubtful.", "In r²SCAN+U the crystal has no gap, so any laser would be in resonance.", "A separate calculation of its harmonic spectrum, by frozen waves, found no imaginary mode at its own wavevectors.", "The remaining notes are on the crystal's structure and ground state.", "Another structure of this formula, one from Alexandria in space group Fm-3m, lies 9 meV per atom below the crystal.", "The Ru ions lie on a symmetry axis and, by a rough count from the net moment, may have their d level partly filled. Uniform strains that split it led to no clearly lower state, but no run started from a Jahn–Teller distortion that alternates from ion to ion. So r²SCAN+U could have missed a gap that needs such a distortion, or an order of the orbitals or charges.", "The crystal comes out as a metal with its U, which suits insulators: a U favours moments, and an order of charges or orbitals that would open a gap can be missed.", "The ground state leaves out spin–orbit coupling, which is strong on Ru, and can change or remove the moments, and with them the order and any gap."]}, "run_times": {"this_property": ["r²SCAN+U finite-difference Γ-point phonons with their ground state (20 atoms, 392 k-points, spin-polarised): 21 min on 16 vCPUs (AMD EPYC)."]}}